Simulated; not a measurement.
{"material": "amorphous Zn₇₈Ga₁₂W₁₀ oxide", "nominal_atomic_percent": {"Ga": 5.31, "O": 55.75, "W": 4.42, "Zn": 34.51}, "how_its_cells_were_made": "The learned potential PET-MAD-S 1.6 cooled 6 melts of about 99 atoms (starting temperature 2400 to 2600 K) at 53 to 56 K/ps, with its pressure corrected to DFT's, to 45% of their starting temperature, and then to 300 K in a few ps. VASP, in r²SCAN+rVV10 without spin, then relaxed each glass's atoms and volume at 0 K. Springs kept the hot anions from pairing. So fast a quench leaves more disorder than a real glass has, and the composition may really crystallise or unmix.", "cell": "Number 2 of 6. One cell's values scatter about the glass's.", "atoms_in_the_cell": {"Ga": 4, "O": 55, "W": 5, "Zn": 34}, "structure": {"method": "A learned potential's quench, last relaxed in r²SCAN+rVV10 by our DFT code.", "cubic_cell_side_angstrom": 10.69, "positions_angstrom": {"Ga": [[2.38, 6.76, 1.62], [3.2, 1.54, 7.95], [4.85, 3.06, 0.01], [8.03, 4.33, 7.19]], "O": [[4.76, 5.6, 8.37], [0.56, 6.75, 1.09], [7.85, 9.72, 0.98], [6.1, 1.73, 10.21], [3.43, 2.94, 9.54], [5.29, 9.94, 0.56], [2.98, 5.81, 0.14], [5.39, 9.7, 5.58], [3.03, 6.04, 3.12], [9.76, 3.95, 7.11], [1.0, 7.89, 9.22], [0.38, 10.09, 7.39], [5.89, 7.12, 10.6], [8.01, 10.38, 3.8], [2.73, 0.35, 6.49], [1.8, 5.09, 5.4], [6.83, 4.43, 5.8], [4.18, 6.43, 5.39], [0.52, 3.03, 10.42], [6.3, 1.96, 2.35], [1.11, 2.41, 5.14], [6.56, 8.59, 8.26], [8.85, 4.07, 1.32], [2.61, 8.6, 1.36], [3.03, 8.51, 4.25], [6.03, 4.4, 0.32], [5.73, 8.09, 2.85], [10.64, 9.35, 2.26], [9.97, 1.55, 2.34], [8.05, 0.38, 8.74], [1.96, 7.61, 6.57], [6.69, 1.47, 6.51], [8.5, 9.1, 6.3], [3.87, 3.02, 6.94], [3.79, 8.65, 8.71], [1.39, 5.13, 8.39], [8.57, 7.25, 3.54], [7.68, 5.9, 8.16], [8.91, 8.17, 8.98], [2.52, 0.31, 9.28], [9.58, 1.15, 6.04], [0.67, 7.26, 4.18], [9.6, 6.82, 6.65], [4.35, 3.1, 4.27], [6.24, 5.17, 2.97], [3.79, 3.2, 1.54], [0.81, 10.46, 4.66], [10.62, 10.46, 10.33], [5.01, 0.57, 8.24], [1.02, 4.01, 2.17], [9.54, 4.01, 3.98], [6.81, 7.1, 5.93], [1.17, 1.97, 7.75], [7.13, 3.23, 8.4], [3.52, 0.12, 3.07]], "W": [[6.69, 1.45, 8.42], [8.01, 7.72, 7.47], [2.37, 6.87, 4.97], [0.61, 0.88, 6.2], [10.08, 3.38, 2.39]], "Zn": [[5.93, 6.5, 1.66], [2.01, 9.22, 8.08], [2.77, 3.33, 5.33], [5.35, 7.93, 4.74], [4.41, 1.77, 2.8], [1.76, 9.62, 3.07], [9.7, 7.95, 5.07], [10.19, 7.36, 2.51], [3.23, 4.44, 8.23], [0.87, 8.82, 0.27], [6.98, 3.67, 1.88], [2.19, 3.7, 0.49], [9.72, 9.91, 8.71], [4.29, 4.59, 3.01], [4.09, 7.0, 9.62], [6.41, 5.48, 9.54], [1.13, 6.1, 10.03], [7.54, 8.83, 2.79], [4.34, 9.27, 2.13], [3.63, 10.39, 4.97], [7.24, 10.53, 5.52], [9.53, 10.6, 1.17], [5.58, 2.88, 5.73], [1.01, 1.29, 9.88], [4.97, 9.36, 7.4], [6.63, 0.55, 1.2], [4.0, 10.19, 10.0], [9.82, 0.06, 3.79], [0.53, 6.75, 7.62], [5.49, 5.78, 6.64], [0.09, 4.1, 5.51], [0.22, 3.55, 8.58], [6.74, 8.82, 10.3], [7.41, 5.83, 4.39]]}}, "density": {"method": "The volume that VASP's r²SCAN+rVV10 gave after the learned potential's quench.", "known_error": "It was 4% from the measured density (root mean square) in 45 oxide glasses and dense films.", "g_per_cm3": 5.85}, "thermal_conductivity": {"method": "Calculated by the harmonic theory of Allen and Feldman, in r²SCAN+rVV10 without spin, by our plane-wave PAW DFT code. That relaxed the cell's atoms again at its volume, to 0.003 eV/Å, and found its force constants by perturbation theory, at 500 eV and Γ. They were interpolated to 4×4×4 wavevectors, with the long-ranged forces of the Born charges. A mode's diffusivity sums its couplings to the others by the heat flux, and we gave that sum's delta function a Gaussian's standard deviation of 0.96 meV, which is four spacings of the lower half of the modes. The modes have Bose–Einstein statistics, and the structure is frozen at every temperature. Anharmonicity, the long free paths of sound waves, any electrons' heat and a film's interfaces are left out.", "known_error": "It usually reads low, and it failed its check on films. For about 55 bulk oxide glasses at room temperature, it gave a median 0.8 of the measured value, and 0.65 to 1.1 for eight in ten. About a quarter of those were measured as diffusivities, which we multiplied by our own heat capacities. For 19 oxide and nitride films the median was 0.8 too, but that range was 0.5 to 1.6, and it predicted the changes between one laboratory's films no better than assuming none. In–Zn and In–Ga–Zn oxides read 0.45 to 0.75, and no oxide of Hf or Zr could be checked. Other temperatures are nearly unchecked, and the cold values can be much lower still, as Si₃N₄'s was at 100 K.", "at_300_k_w_per_m_k": 0.706, "along_x_y_and_z_at_300_k_w_per_m_k": [0.671, 0.69, 0.756], "by_temperature_w_per_m_k": {"100 K": 0.419, "150 K": 0.534, "200 K": 0.613, "250 K": 0.667, "300 K": 0.706, "400 K": 0.753, "500 K": 0.779, "600 K": 0.794}}, "dielectric_response": {"method": "Perturbation theory in r²SCAN+rVV10 by our DFT code, on a shifted 2×2×2 mesh, with the ions' part from the harmonic modes at Γ. One soft mode can dominate that part in a cell.", "known_error": "These weren't themselves checked against measurements. In 356 oxide cells both constants were a median 2% above those of a method in VASP, whose static constant erred by about 25% against measured oxides. That one was 1.6 to 1.8 times too high for five of nine films with much La or Zr, and only 0.4 to 0.6 of the four highest measured constants, those of Nb₂O₅, SrTa₂O₆, LaLuO₃ and a bismuth borate.", "electronic_dielectric_constant": 4.1, "static_dielectric_constant": 15.3, "mean_born_charges_e": {"Ga": 2.91, "O": -2.09, "W": 6.03, "Zn": 2.15}}, "run_times": ["r²SCAN+rVV10 relaxation, perturbation theory with a field and Allen–Feldman sums in our DFT code (98 atoms): 651 s on 16 vCPUs (AMD EPYC)."]}